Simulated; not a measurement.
{"material": "amorphous SiO₂ on InGaSb₂", "family": "amorphous insulators on silicon, germanium and other cubic channels", "design": {"channel": "InGaSb2", "host": "Si", "guest": null, "share": 0.2, "nitrogen": 0}, "what": "one periodic stack of amorphous SiO₂ and InGaSb₂(001), with two interfaces", "formula": "Ga24In24O138Sb40Si63", "method": "A stack is periodic, with two abrupt interfaces on InGaSb₂(001), and has no native oxide, interlayer, hydrogen or fixed charge. Both of the channel's faces end in Ga and In. The insulator has just enough extra anions to take the electrons of the faces' cut bonds. The channel is an unstrained, ordered cell of eight atoms, and not a random alloy. The insulator was melted and quenched between the faces by the learned potential PET-MAD, with every mass set to 25 u, under restraints that keep the channel whole, its back bonds free of anions, the anions apart and the film unpolarised. Then r²SCAN relaxed it for up to about eight steps at one k-point, with the channel's inner planes held, and lined up the two sides by the potentials at their atoms. The insulator's edges are medians over 6 cells of the glass alone, which PET-MAD quenched and r²SCAN relaxed. They are from PBE0 with 1/ε∞ of exact exchange, in one snapshot of PET-MAD's zero-point and 300 K vibrations. The channel's edges are HSE06's at r²SCAN's lattice, with the valence edge raised as spin–orbit coupling raises r²SCAN's. The code is our DFT code, but for the channel's lattice and spin–orbit shift and the glass's ε∞, which are VASP's.", "check_against_measurements": {"summary": "This method failed its check, against internal photoemission from one group on 12 channels and photoemission from seven groups on silicon. Between channels, a change in the insulator's conduction edge over the channel's valence edge was 0.68 eV off (root mean square), where 0.5 was allowed and predicting no change gives 0.70. A change of insulator was 0.69 eV off for electrons, against 0.64, and 0.87 for holes, against 0.92. Without silica, both were about twice as far off as predicting no change. Against internal photoemission, the conduction edges of insulators other than silica lay 0.5 eV too low on silicon, on average, and 0.5 eV too high on germanium. Barriers for holes were 0.7 eV too high on average, and Al₂O₃'s and HfO₂'s on silicon 0.9 to 2.3 eV too high. Nine of the alloy channels weren't compared, SiGe among them. The channel's gap, which the barrier for electrons subtracts, is unchecked, as are the density, the permittivity and the bonds.", "properties": {}}, "caveats": ["The potential feels no long-range field, and it sets where the ions near the interface end up, and so the interface's dipole. Melting eight pairs again in r²SCAN moved their mean barriers by up to 0.7 eV, and the standard errors leave that out.", "A stack has a gap if r²SCAN gives it over 0.3 eV at its one k-point. The others are averaged in, and the mean is unsound if they are the majority.", "By our own rule, a cell is partly crystallised if its cations' strongest Bragg peak is over half a perfect crystal's. Glassy ones have 0.15 to 0.4 of it, and some lie between.", "The hybrid's gaps of these glasses can miss those of real films by about 2 eV either way. Silica's is 9.9 eV against a measured 8.9 (Afanas'ev and Stesmans, 2000)."], "caution": "Some of these results are doubtful; see the notes after them.", "this_stack": {"electron_barrier_ev": 5.006, "hole_barrier_ev": 4.704, "r2scan_gap_at_one_k_point_ev": 0.054}, "mean_of_all_stacks": {"electron_barrier_ev": 4.478, "hole_barrier_ev": 5.232, "percent_with_a_gap": 80.0}, "partly_crystallised": false, "strongest_bragg_peak_of_the_cations": 0.179, "mean_atom_of_the_channel_faces": {"bonds_to_insulator_anions": 2.0, "bonds_to_insulator_cations": 0.125, "bonds_along_the_face": 0.125, "share_with_under_four_bonds": 0.062}, "largest_force_left_ev_angstrom": 0.047, "quench_ps": 13.8, "structure_from_learned_potential": {"lattice_angstrom": [[12.697, 0.0, 0.0], [0.0, 12.697, 0.0], [0.0, 0.0, 35.379]], "sites_fractional": [["Ga", 0.9779, 0.0044, 0.4406], ["In", 0.274, 0.2445, 0.4542], ["Ga", 0.0234, 0.4463, 0.452], ["In", 0.2607, 0.7698, 0.4464], ["Ga", 0.5134, 0.0179, 0.4654], ["In", 0.7644, 0.2677, 0.4359], ["Ga", 0.4637, 0.492, 0.4466], ["In", 0.7853, 0.7434, 0.4366], ["Sb", 0.1356, 0.3485, 0.4027], ["Sb", 0.4091, 0.1252, 0.4086], ["Sb", 0.1257, 0.8961, 0.4007], ["Sb", 0.3706, 0.6257, 0.4012], ["Sb", 0.6073, 0.3892, 0.4022], ["Sb", 0.8749, 0.1241, 0.3936], ["Sb", 0.6117, 0.8697, 0.4126], ["Sb", 0.9231, 0.6083, 0.4023], ["Ga", 0.0009, 0.2504, 0.3561], ["In", 0.2657, 0.0151, 0.3591], ["Ga", 0.0107, 0.7585, 0.3595], ["In", 0.2447, 0.4956, 0.3575], ["Ga", 0.5056, 0.2533, 0.3588], ["In", 0.7327, 0.9845, 0.3589], ["Ga", 0.5022, 0.752, 0.3609], ["In", 0.7596, 0.51, 0.36], ["Sb", 0.1164, 0.125, 0.314], ["Sb", 0.3836, 0.375, 0.314], ["Sb", 0.1164, 0.625, 0.314], ["Sb", 0.3836, 0.875, 0.314], ["Sb", 0.6164, 0.125, 0.314], ["Sb", 0.8836, 0.375, 0.314], ["Sb", 0.6164, 0.625, 0.314], ["Sb", 0.8836, 0.875, 0.314], ["Ga", 0.0, 0.0, 0.2692], ["In", 0.25, 0.25, 0.2692], ["Ga", 0.0, 0.5, 0.2692], ["In", 0.25, 0.75, 0.2692], ["Ga", 0.5, 0.0, 0.2692], ["In", 0.75, 0.25, 0.2692], ["Ga", 0.5, 0.5, 0.2692], ["In", 0.75, 0.75, 0.2692], ["Sb", 0.1164, 0.375, 0.2243], ["Sb", 0.3836, 0.125, 0.2243], ["Sb", 0.1164, 0.875, 0.2243], ["Sb", 0.3836, 0.625, 0.2243], ["Sb", 0.6164, 0.375, 0.2243], ["Sb", 0.8836, 0.125, 0.2243], ["Sb", 0.6164, 0.875, 0.2243], ["Sb", 0.8836, 0.625, 0.2243], ["Ga", 0.0, 0.25, 0.1795], ["In", 0.25, 0.0, 0.1795], ["Ga", 0.0, 0.75, 0.1795], ["In", 0.25, 0.5, 0.1795], ["Ga", 0.5, 0.25, 0.1795], ["In", 0.75, 0.0, 0.1795], ["Ga", 0.5, 0.75, 0.1795], ["In", 0.75, 0.5, 0.1795], ["Sb", 0.1164, 0.125, 0.1346], ["Sb", 0.3836, 0.375, 0.1346], ["Sb", 0.1164, 0.625, 0.1346], ["Sb", 0.3836, 0.875, 0.1346], ["Sb", 0.6164, 0.125, 0.1346], ["Sb", 0.8836, 0.375, 0.1346], ["Sb", 0.6164, 0.625, 0.1346], ["Sb", 0.8836, 0.875, 0.1346], ["Ga", 0.0099, 0.9849, 0.0908], ["In", 0.2438, 0.2577, 0.0906], ["Ga", 0.9944, 0.4956, 0.087], ["In", 0.2543, 0.7485, 0.0884], ["Ga", 0.502, 0.9932, 0.0906], ["In", 0.7556, 0.2478, 0.0912], ["Ga", 0.4991, 0.5019, 0.0872], ["In", 0.7622, 0.738, 0.0899], ["Sb", 0.1206, 0.3763, 0.0417], ["Sb", 0.3585, 0.1051, 0.0527], ["Sb", 0.1032, 0.8486, 0.0442], ["Sb", 0.3848, 0.6316, 0.0403], ["Sb", 0.6236, 0.3721, 0.0477], ["Sb", 0.8936, 0.1154, 0.0523], ["Sb", 0.6386, 0.8826, 0.0493], ["Sb", 0.8972, 0.6317, 0.0412], ["Ga", 0.0182, 0.2181, 0.0051], ["In", 0.211, 0.9995, 0.003], ["Ga", 0.0978, 0.7115, 0.9737], ["In", 0.2087, 0.5433, 0.995], ["Ga", 0.4891, 0.2322, 0.0193], ["In", 0.7235, 0.0565, 0.0049], ["Ga", 0.5194, 0.7711, 0.003], ["In", 0.7351, 0.5248, 0.0029], ["Si", 0.5488, 0.5917, 0.9451], ["O", 0.9148, 0.2716, 0.6188], ["O", 0.6616, 0.6602, 0.5326], ["O", 0.944, 0.2799, 0.9673], ["O", 0.0047, 0.9307, 0.7048], ["Si", 0.6206, 0.888, 0.8007], ["O", 0.0006, 0.5754, 0.7826], ["Si", 0.0615, 0.2695, 0.688], ["O", 0.6927, 0.7842, 0.8107], ["Si", 0.368, 0.1809, 0.5653], ["O", 0.529, 0.5424, 0.6672], ["O", 0.9639, 0.1863, 0.6832], ["Si", 0.3814, 0.4803, 0.7783], ["Si", 0.7304, 0.0627, 0.8452], ["O", 0.5621, 0.2726, 0.6449], ["O", 0.8214, 0.6492, 0.836], ["O", 0.3683, 0.8487, 0.9067], ["O", 0.2933, 0.6269, 0.5556], ["Si", 0.6884, 0.9115, 0.9161], ["Si", 0.0196, 0.4922, 0.6911], ["Si", 0.7439, 0.6683, 0.8012], ["Si", 0.4397, 0.7769, 0.8193], ["Si", 0.6418, 0.2125, 0.6742], ["O", 0.2826, 0.453, 0.9558], ["Si", 0.2631, 0.6778, 0.7908], ["O", 0.4533, 0.0658, 0.7373], ["O", 0.6058, 0.6427, 0.9831], ["Si", 0.4687, 0.0781, 0.692], ["Si", 0.6405, 0.5538, 0.5103], ["O", 0.4071, 0.2982, 0.9316], ["O", 0.1418, 0.4531, 0.8251], ["O", 0.273, 0.0781, 0.8712], ["Si", 0.5284, 0.7776, 0.7443], ["Si", 0.8447, 0.9303, 0.6293], ["O", 0.586, 0.8414, 0.9044], ["Si", 0.9144, 0.8123, 0.9307], ["Si", 0.593, 0.1192, 0.5406], ["O", 0.3804, 0.2423, 0.6053], ["Si", 0.2207, 0.3565, 0.8141], ["Si", 0.5829, 0.7255, 0.5599], ["O", 0.3753, 0.7621, 0.4862], ["O", 0.5537, 0.1032, 0.9983], ["O", 0.1776, 0.951, 0.5144], ["O", 0.4367, 0.2, 0.8701], ["Si", 0.2171, 0.2169, 0.75], ["Si", 0.8469, 0.2108, 0.9513], ["O", 0.4268, 0.9763, 0.6703], ["O", 0.8858, 0.8944, 0.451], ["Si", 0.6657, 0.2484, 0.7596], ["O", 0.685, 0.3674, 0.7761], ["Si", 0.007, 0.3633, 0.6209], ["O", 0.151, 0.9249, 0.6456], ["O", 0.7419, 0.4461, 0.9532], ["O", 0.0361, 0.3953, 0.5775], ["Si", 0.4755, 0.2054, 0.9132], ["O", 0.3345, 0.8335, 0.5546], ["O", 0.6635, 0.0023, 0.8125], ["Si", 0.8726, 0.8561, 0.4958], ["O", 0.3613, 0.3991, 0.473], ["Si", 0.4356, 0.1584, 0.7686], ["O", 0.5052, 0.8867, 0.8216], ["Si", 0.3941, 0.5653, 0.5718], ["O", 0.7432, 0.8729, 0.6493], ["Si", 0.4329, 0.2697, 0.6463], ["O", 0.4879, 0.4837, 0.9548], ["Si", 0.0757, 0.5632, 0.82], ["O", 0.6683, 0.51, 0.721], ["O", 0.8455, 0.0678, 0.8259], ["O", 0.8092, 0.2468, 0.9098], ["O", 0.8648, 0.9671, 0.7587], ["Si", 0.8969, 0.6334, 0.8718], ["O", 0.4758, 0.117, 0.5576], ["Si", 0.4137, 0.8446, 0.518], ["Si", 0.6372, 0.3338, 0.5254], ["Si", 0.41, 0.3706, 0.5149], ["O", 0.1592, 0.6586, 0.8157], ["O", 0.7665, 0.1666, 0.766], ["O", 0.1772, 0.9047, 0.8846], ["Si", 0.6213, 0.5982, 0.6918], ["O", 0.1681, 0.309, 0.7761], ["O", 0.9684, 0.0926, 0.4809], ["Si", 0.6316, 0.4805, 0.7646], ["O", 0.4942, 0.6421, 0.5729], ["Si", 0.9358, 0.6459, 0.7515], ["O", 0.2104, 0.7445, 0.6076], ["O", 0.6671, 0.0353, 0.5618], ["O", 0.9219, 0.7476, 0.8908], ["O", 0.0996, 0.3049, 0.6453], ["O", 0.3503, 0.5878, 0.8003], ["O", 0.462, 0.7219, 0.8599], ["O", 0.3433, 0.3906, 0.8074], ["O", 0.2716, 0.0997, 0.56], ["O", 0.2413, 0.2597, 0.8433], ["Si", 0.4719, 0.7789, 0.901], ["Si", 0.9965, 0.3841, 0.534], ["Si", 0.3934, 0.3956, 0.9609], ["O", 0.6926, 0.1834, 0.8534], ["Si", 0.2494, 0.5658, 0.7167], ["O", 0.5963, 0.1043, 0.4947], ["O", 0.5523, 0.208, 0.7763], ["Si", 0.8153, 0.4317, 0.4922], ["O", 0.3164, 0.7856, 0.807], ["Si", 0.2091, 0.8074, 0.6464], ["O", 0.5308, 0.8187, 0.5352], ["Si", 0.9674, 0.1364, 0.5235], ["O", 0.7411, 0.5307, 0.482], ["Si", 0.4343, 0.8516, 0.676], ["O", 0.7369, 0.325, 0.4948], ["Si", 0.8779, 0.1788, 0.6489], ["O", 0.8833, 0.4473, 0.5297], ["O", 0.4124, 0.4638, 0.5449], ["O", 0.329, 0.8022, 0.6592], ["O", 0.8613, 0.101, 0.5458], ["O", 0.462, 0.0886, 0.9333], ["O", 0.1862, 0.1042, 0.7687], ["O", 0.0146, 0.3738, 0.7094], ["O", 0.751, 0.1992, 0.9804], ["O", 0.8679, 0.0546, 0.638], ["O", 0.8132, 0.6608, 0.7627], ["O", 0.7004, 0.3935, 0.8806], ["O", 0.3443, 0.2318, 0.749], ["Si", 0.0837, 0.0557, 0.7893], ["O", 0.9713, 0.7695, 0.7486], ["O", 0.1143, 0.7889, 0.4708], ["O", 0.6441, 0.2346, 0.5525], ["Si", 0.1843, 0.075, 0.5271], ["O", 0.6487, 0.7656, 0.5959], ["O", 0.3485, 0.2709, 0.5323], ["O", 0.1136, 0.7616, 0.6739], ["O", 0.8342, 0.7375, 0.4917], ["O", 0.0987, 0.0474, 0.8341], ["O", 0.4941, 0.7199, 0.783], ["O", 0.6463, 0.99, 0.9503], ["O", 0.4021, 0.177, 0.6756], ["Si", 0.0112, 0.0431, 0.9408], ["O", 0.0702, 0.4349, 0.501], ["O", 0.6036, 0.8769, 0.7553], ["O", 0.6471, 0.2689, 0.7149], ["O", 0.5841, 0.6876, 0.7208], ["Si", 0.2474, 0.8698, 0.9217], ["O", 0.7884, 0.8476, 0.9333], ["O", 0.1943, 0.7675, 0.941], ["O", 0.071, 0.1001, 0.5467], ["O", 0.9683, 0.2642, 0.5231], ["O", 0.8932, 0.0903, 0.9439], ["O", 0.6623, 0.5707, 0.7955], ["O", 0.1627, 0.222, 0.7089], ["O", 0.303, 0.473, 0.742], ["O", 0.3817, 0.1228, 0.8079], ["O", 0.202, 0.1464, 0.4901], ["O", 0.3933, 0.3815, 0.6631], ["Si", 0.73, 0.4886, 0.9107], ["O", 0.7267, 0.9882, 0.8824], ["O", 0.5032, 0.4692, 0.7664], ["O", 0.4064, 0.3397, 0.0018], ["O", 0.7589, 0.2119, 0.6583], ["O", 0.985, 0.4709, 0.6464], ["O", 0.8365, 0.5522, 0.8994], ["O", 0.9451, 0.5791, 0.712], ["O", 0.8823, 0.3942, 0.4553], ["O", 0.2378, 0.6674, 0.7453], ["O", 0.6485, 0.4533, 0.5406], ["O", 0.7818, 0.9311, 0.5134], ["O", 0.6918, 0.6662, 0.6614], ["Si", 0.0472, 0.8732, 0.6674], ["Si", 0.5221, 0.0172, 0.9648], ["O", 0.5925, 0.0956, 0.6814], ["O", 0.9569, 0.7343, 0.9633], ["O", 0.4698, 0.6875, 0.9334], ["O", 0.3329, 0.5818, 0.6826], ["O", 0.064, 0.9357, 0.7754], ["O", 0.3771, 0.5263, 0.6141], ["Si", 0.1565, 0.0269, 0.8739], ["O", 0.9882, 0.9175, 0.9351], ["O", 0.9475, 0.8615, 0.6398], ["O", 0.5412, 0.8097, 0.6564], ["Si", 0.9713, 0.8974, 0.7474], ["O", 0.006, 0.5801, 0.8576], ["Si", 0.786, 0.9991, 0.5517], ["O", 0.14, 0.7605, 0.5418], ["Si", 0.1033, 0.8461, 0.5112], ["Si", 0.6584, 0.7786, 0.6413], ["Si", 0.2474, 0.7433, 0.5645], ["O", 0.1399, 0.5323, 0.6974], ["O", 0.9808, 0.1269, 0.7769], ["Si", 0.8597, 0.0839, 0.7803], ["O", 0.4312, 0.8224, 0.7204], ["O", 0.5356, 0.5527, 0.4854], ["Si", 0.6988, 0.2671, 0.8889], ["O", 0.5983, 0.2377, 0.915], ["O", 0.4213, 0.96, 0.4984], ["Si", 0.3319, 0.1677, 0.8472], ["O", 0.2511, 0.9691, 0.9498], ["O", 0.828, 0.9228, 0.5844], ["Si", 0.4094, 0.5075, 0.6575], ["O", 0.5269, 0.3288, 0.503], ["O", 0.0805, 0.0819, 0.9053], ["O", 0.4759, 0.9046, 0.9783], ["O", 0.6316, 0.5732, 0.9108], ["O", 0.9812, 0.8778, 0.5186], ["O", 0.0721, 0.0874, 0.98]]}, "structure_after_r2scan": {"lattice_angstrom": [[12.697, 0.0, 0.0], [0.0, 12.697, 0.0], [0.0, 0.0, 35.379]], "sites_fractional": [["Ga", 0.9734, 0.0113, 0.4403], ["In", 0.2681, 0.2508, 0.4524], ["Ga", 0.0155, 0.4611, 0.4505], ["In", 0.253, 0.7726, 0.4472], ["Ga", 0.5088, 0.0249, 0.4651], ["In", 0.7619, 0.2703, 0.4361], ["Ga", 0.4612, 0.495, 0.4453], ["In", 0.7782, 0.7464, 0.4379], ["Sb", 0.128, 0.3542, 0.403], ["Sb", 0.4071, 0.1314, 0.4085], ["Sb", 0.1229, 0.901, 0.4021], ["Sb", 0.3648, 0.6297, 0.4016], ["Sb", 0.6052, 0.3895, 0.402], ["Sb", 0.8712, 0.1279, 0.3927], ["Sb", 0.6059, 0.8695, 0.4135], ["Sb", 0.9194, 0.6167, 0.4027], ["Ga", 0.0011, 0.2512, 0.3558], ["In", 0.266, 0.0149, 0.3597], ["Ga", 0.0136, 0.7616, 0.3592], ["In", 0.2447, 0.495, 0.3577], ["Ga", 0.5053, 0.2536, 0.358], ["In", 0.7304, 0.9823, 0.3596], ["Ga", 0.499, 0.7506, 0.3609], ["In", 0.7597, 0.5094, 0.3604], ["Sb", 0.1164, 0.125, 0.314], ["Sb", 0.3836, 0.375, 0.314], ["Sb", 0.1164, 0.625, 0.314], ["Sb", 0.3836, 0.875, 0.314], ["Sb", 0.6164, 0.125, 0.314], ["Sb", 0.8836, 0.375, 0.314], ["Sb", 0.6164, 0.625, 0.314], ["Sb", 0.8836, 0.875, 0.314], ["Ga", 0.0, 0.0, 0.2692], ["In", 0.25, 0.25, 0.2692], ["Ga", 0.0, 0.5, 0.2692], ["In", 0.25, 0.75, 0.2692], ["Ga", 0.5, 0.0, 0.2692], ["In", 0.75, 0.25, 0.2692], ["Ga", 0.5, 0.5, 0.2692], ["In", 0.75, 0.75, 0.2692], ["Sb", 0.1164, 0.375, 0.2243], ["Sb", 0.3836, 0.125, 0.2243], ["Sb", 0.1164, 0.875, 0.2243], ["Sb", 0.3836, 0.625, 0.2243], ["Sb", 0.6164, 0.375, 0.2243], ["Sb", 0.8836, 0.125, 0.2243], ["Sb", 0.6164, 0.875, 0.2243], ["Sb", 0.8836, 0.625, 0.2243], ["Ga", 0.0, 0.25, 0.1795], ["In", 0.25, 0.0, 0.1795], ["Ga", 0.0, 0.75, 0.1795], ["In", 0.25, 0.5, 0.1795], ["Ga", 0.5, 0.25, 0.1795], ["In", 0.75, 0.0, 0.1795], ["Ga", 0.5, 0.75, 0.1795], ["In", 0.75, 0.5, 0.1795], ["Sb", 0.1164, 0.125, 0.1346], ["Sb", 0.3836, 0.375, 0.1346], ["Sb", 0.1164, 0.625, 0.1346], ["Sb", 0.3836, 0.875, 0.1346], ["Sb", 0.6164, 0.125, 0.1346], ["Sb", 0.8836, 0.375, 0.1346], ["Sb", 0.6164, 0.625, 0.1346], ["Sb", 0.8836, 0.875, 0.1346], ["Ga", 0.0112, 0.9843, 0.0916], ["In", 0.2447, 0.2562, 0.0903], ["Ga", 0.0, 0.4944, 0.0879], ["In", 0.2536, 0.7482, 0.0879], ["Ga", 0.5003, 0.9937, 0.0905], ["In", 0.7596, 0.2452, 0.0911], ["Ga", 0.4996, 0.5008, 0.0869], ["In", 0.7607, 0.7408, 0.09], ["Sb", 0.1207, 0.3762, 0.0408], ["Sb", 0.3545, 0.1009, 0.0507], ["Sb", 0.0918, 0.8417, 0.0446], ["Sb", 0.3834, 0.6306, 0.039], ["Sb", 0.625, 0.37, 0.0475], ["Sb", 0.8928, 0.11, 0.0511], ["Sb", 0.6366, 0.8844, 0.0482], ["Sb", 0.8974, 0.6325, 0.0415], ["Ga", 0.0166, 0.216, 0.0049], ["In", 0.2037, 0.9924, 0.0016], ["Ga", 0.0999, 0.6956, 0.9636], ["In", 0.2112, 0.5398, 0.9938], ["Ga", 0.4855, 0.2329, 0.0187], ["In", 0.7203, 0.0576, 0.0033], ["Ga", 0.5172, 0.7734, 0.0019], ["In", 0.729, 0.5284, 0.0017], ["Si", 0.5465, 0.5938, 0.9425], ["O", 0.9106, 0.2812, 0.6163], ["O", 0.6542, 0.6703, 0.5304], ["O", 0.9448, 0.2793, 0.9671], ["O", 0.0074, 0.9435, 0.7014], ["Si", 0.6187, 0.8959, 0.7984], ["O", 0.9984, 0.5901, 0.779], ["Si", 0.0542, 0.2812, 0.6867], ["O", 0.69, 0.7928, 0.8098], ["Si", 0.3631, 0.1864, 0.5642], ["O", 0.5217, 0.5538, 0.662], ["O", 0.9549, 0.2, 0.6816], ["Si", 0.3756, 0.4913, 0.7748], ["Si", 0.7303, 0.0663, 0.8433], ["O", 0.5551, 0.286, 0.643], ["O", 0.8118, 0.65, 0.8343], ["O", 0.3683, 0.8527, 0.9037], ["O", 0.2827, 0.6357, 0.5502], ["Si", 0.6885, 0.912, 0.9137], ["Si", 0.0134, 0.504, 0.6887], ["Si", 0.7385, 0.6769, 0.799], ["Si", 0.4363, 0.7871, 0.8163], ["Si", 0.636, 0.2246, 0.6714], ["O", 0.285, 0.4477, 0.955], ["Si", 0.2589, 0.6897, 0.7879], ["O", 0.4476, 0.0787, 0.7359], ["O", 0.6015, 0.6461, 0.9809], ["Si", 0.4618, 0.0928, 0.6906], ["Si", 0.6345, 0.5622, 0.5089], ["O", 0.4141, 0.2865, 0.9395], ["O", 0.1385, 0.466, 0.8217], ["O", 0.2686, 0.0907, 0.8696], ["Si", 0.5244, 0.7897, 0.7416], ["Si", 0.8373, 0.941, 0.6272], ["O", 0.586, 0.8419, 0.9018], ["Si", 0.9138, 0.8133, 0.9276], ["Si", 0.5878, 0.128, 0.5402], ["O", 0.3735, 0.2501, 0.6038], ["Si", 0.2168, 0.3683, 0.8119], ["Si", 0.5744, 0.7356, 0.5572], ["O", 0.3763, 0.7725, 0.4834], ["O", 0.5503, 0.1024, 0.9956], ["O", 0.1721, 0.9582, 0.5119], ["O", 0.429, 0.2167, 0.8715], ["Si", 0.2112, 0.2267, 0.7485], ["Si", 0.8465, 0.2118, 0.9509], ["O", 0.419, 0.9929, 0.6679], ["O", 0.8824, 0.8992, 0.4496], ["Si", 0.6625, 0.261, 0.7569], ["O", 0.6805, 0.3809, 0.7726], ["Si", 0.0021, 0.3735, 0.619], ["O", 0.1421, 0.927, 0.6393], ["O", 0.7438, 0.4505, 0.952], ["O", 0.0333, 0.4056, 0.5758], ["Si", 0.4764, 0.2048, 0.9133], ["O", 0.3272, 0.8403, 0.552], ["O", 0.6615, 0.0099, 0.8103], ["Si", 0.8679, 0.8659, 0.4947], ["O", 0.3561, 0.403, 0.471], ["Si", 0.4311, 0.1719, 0.7672], ["O", 0.502, 0.8969, 0.8184], ["Si", 0.3835, 0.5752, 0.5677], ["O", 0.7324, 0.8876, 0.6462], ["Si", 0.4259, 0.2824, 0.6443], ["O", 0.4891, 0.484, 0.9526], ["Si", 0.0723, 0.5755, 0.8166], ["O", 0.6603, 0.523, 0.717], ["O", 0.844, 0.0723, 0.8229], ["O", 0.8095, 0.2493, 0.9096], ["O", 0.8623, 0.9819, 0.7541], ["Si", 0.8917, 0.6375, 0.8689], ["O", 0.4714, 0.1222, 0.5578], ["Si", 0.4078, 0.855, 0.516], ["Si", 0.6313, 0.3433, 0.5246], ["Si", 0.4046, 0.3763, 0.513], ["O", 0.1557, 0.6711, 0.8133], ["O", 0.7631, 0.1795, 0.7645], ["O", 0.1782, 0.9131, 0.8816], ["Si", 0.6113, 0.61, 0.6878], ["O", 0.1623, 0.3184, 0.7747], ["O", 0.9632, 0.1031, 0.4795], ["Si", 0.6248, 0.4923, 0.7606], ["O", 0.4836, 0.6523, 0.5684], ["Si", 0.9312, 0.6595, 0.7483], ["O", 0.2232, 0.7404, 0.6085], ["O", 0.6645, 0.046, 0.5611], ["O", 0.9186, 0.7523, 0.8871], ["O", 0.0936, 0.3158, 0.6441], ["O", 0.3458, 0.5991, 0.7967], ["O", 0.4602, 0.7288, 0.856], ["O", 0.3389, 0.4017, 0.8041], ["O", 0.2669, 0.1054, 0.5586], ["O", 0.2379, 0.2742, 0.8422], ["Si", 0.4709, 0.781, 0.8979], ["Si", 0.9928, 0.395, 0.5324], ["Si", 0.3974, 0.3961, 0.9628], ["O", 0.6941, 0.1865, 0.8525], ["Si", 0.2431, 0.5778, 0.7138], ["O", 0.5906, 0.113, 0.4944], ["O", 0.5485, 0.2216, 0.7734], ["Si", 0.81, 0.4397, 0.4912], ["O", 0.3131, 0.7969, 0.8041], ["Si", 0.2038, 0.8125, 0.6446], ["O", 0.5253, 0.8316, 0.5333], ["Si", 0.9642, 0.1467, 0.5222], ["O", 0.7359, 0.5388, 0.4809], ["Si", 0.4268, 0.8688, 0.675], ["O", 0.7322, 0.3333, 0.4949], ["Si", 0.8718, 0.1896, 0.6464], ["O", 0.8783, 0.4561, 0.5285], ["O", 0.4037, 0.4709, 0.5425], ["O", 0.3186, 0.8187, 0.6618], ["O", 0.8571, 0.113, 0.5443], ["O", 0.465, 0.0831, 0.9291], ["O", 0.1829, 0.1139, 0.7675], ["O", 0.0094, 0.3867, 0.7078], ["O", 0.7502, 0.2013, 0.98], ["O", 0.8643, 0.0644, 0.6363], ["O", 0.8097, 0.6733, 0.7611], ["O", 0.7013, 0.3956, 0.8798], ["O", 0.3382, 0.2432, 0.7476], ["Si", 0.0795, 0.0661, 0.7877], ["O", 0.9653, 0.7831, 0.7444], ["O", 0.1134, 0.78, 0.4762], ["O", 0.635, 0.245, 0.5522], ["Si", 0.1797, 0.0814, 0.5255], ["O", 0.6379, 0.7754, 0.5937], ["O", 0.3466, 0.2751, 0.5306], ["O", 0.1059, 0.7687, 0.6713], ["O", 0.8293, 0.7469, 0.4927], ["O", 0.0943, 0.0566, 0.8325], ["O", 0.4908, 0.7308, 0.7801], ["O", 0.6472, 0.9884, 0.9485], ["O", 0.396, 0.1931, 0.675], ["Si", 0.009, 0.0436, 0.9396], ["O", 0.0647, 0.4475, 0.4992], ["O", 0.607, 0.8828, 0.7528], ["O", 0.6463, 0.2804, 0.7121], ["O", 0.5666, 0.6964, 0.7164], ["Si", 0.2468, 0.8718, 0.9181], ["O", 0.7881, 0.8476, 0.9312], ["O", 0.1935, 0.7657, 0.9346], ["O", 0.0668, 0.1077, 0.5453], ["O", 0.9673, 0.2744, 0.5214], ["O", 0.8913, 0.0909, 0.9435], ["O", 0.6546, 0.5829, 0.7913], ["O", 0.1542, 0.2315, 0.7078], ["O", 0.2955, 0.4841, 0.7389], ["O", 0.3809, 0.1396, 0.8076], ["O", 0.1977, 0.1528, 0.4887], ["O", 0.3845, 0.3952, 0.6593], ["Si", 0.7305, 0.4917, 0.9094], ["O", 0.7269, 0.9891, 0.88], ["O", 0.4967, 0.4794, 0.7622], ["O", 0.4122, 0.3544, 0.0059], ["O", 0.7513, 0.2212, 0.654], ["O", 0.9783, 0.4809, 0.6443], ["O", 0.8366, 0.5561, 0.8978], ["O", 0.9386, 0.5915, 0.7091], ["O", 0.8762, 0.4018, 0.4542], ["O", 0.2322, 0.6793, 0.7425], ["O", 0.6415, 0.4632, 0.5397], ["O", 0.7777, 0.944, 0.5112], ["O", 0.6831, 0.6815, 0.6591], ["Si", 0.041, 0.8806, 0.6639], ["Si", 0.5222, 0.0153, 0.9622], ["O", 0.5853, 0.1089, 0.6793], ["O", 0.9599, 0.7314, 0.9587], ["O", 0.4668, 0.6872, 0.9293], ["O", 0.3268, 0.5946, 0.6798], ["O", 0.0587, 0.9472, 0.773], ["O", 0.3654, 0.5411, 0.6105], ["Si", 0.1541, 0.0354, 0.8719], ["O", 0.9871, 0.9181, 0.9332], ["O", 0.9359, 0.8679, 0.6391], ["O", 0.5309, 0.8245, 0.6539], ["Si", 0.9685, 0.911, 0.7436], ["O", 0.0011, 0.5875, 0.8539], ["Si", 0.7827, 0.0105, 0.5498], ["O", 0.1269, 0.7816, 0.5487], ["Si", 0.0976, 0.8528, 0.5127], ["Si", 0.6479, 0.7928, 0.6388], ["Si", 0.2415, 0.7509, 0.564], ["O", 0.1337, 0.5445, 0.6944], ["O", 0.9778, 0.1392, 0.7754], ["Si", 0.8567, 0.0957, 0.7776], ["O", 0.4292, 0.8449, 0.7198], ["O", 0.5303, 0.5606, 0.4836], ["Si", 0.6998, 0.2692, 0.8882], ["O", 0.5989, 0.2383, 0.9137], ["O", 0.4125, 0.9719, 0.4975], ["Si", 0.3282, 0.1822, 0.8467], ["O", 0.2493, 0.9649, 0.9488], ["O", 0.8256, 0.9334, 0.5822], ["Si", 0.4007, 0.5209, 0.6535], ["O", 0.5228, 0.3384, 0.5011], ["O", 0.0777, 0.0853, 0.9044], ["O", 0.4764, 0.9022, 0.9757], ["O", 0.6319, 0.5756, 0.9091], ["O", 0.9762, 0.8899, 0.517], ["O", 0.0699, 0.0838, 0.9792]]}, "definitions": "The barrier for holes is the channel's valence edge less the insulator's, and that for electrons is the insulator's conduction edge less the channel's. By our own rule, the glass's valence edge passes over one filled level for every 20 anions, which in oxides usually puts it 0.2 to 0.7 eV under the highest, and with nitrogen can put it further. Its conduction edge passes over up to as many empty levels that are spread over fewer than ten atoms.", "notes_on_the_results": {"caveats": ["The channel has next to no gap in this calculation, and any that the real one has would lower the barrier for electrons."]}, "run_times": ["r²SCAN and HSE06 on the channel's crystal in our DFT code (8 atoms): 296 s on 16 vCPUs (Intel Xeon).", "melt, quench and vibrations of the glass with PET-MAD, 6 runs (117 atoms): 2,438 to 2,602 s each on 4 vCPUs (AMD EPYC).", "r²SCAN relaxation of the glass in our DFT code, 6 runs (117 atoms): 114 to 294 s each on 16 vCPUs (AMD EPYC, Intel Xeon).", "levels of the glass in our DFT code, once with HSE06 and twice with dielectric-dependent PBE0, 6 runs (117 atoms): 205 to 374 s each on 16 vCPUs (AMD EPYC, Intel Xeon).", "melt and quench of the insulator on the channel with PET-MAD, 10 runs (289 atoms): 1,551 to 2,124 s each on 16 vCPUs (AMD EPYC).", "r²SCAN relaxation of the stack in our DFT code, 10 runs (289 atoms): 316 to 804 s each on 16 vCPUs (AMD EPYC, Intel Xeon)."]}